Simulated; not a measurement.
{"formula": "K8ZnTl10", "space_group": "P4/nnc", "property": "a calculation that gave no result", "of": {"calculation": "an absorption spectrum with spin–orbit coupling", "settings": {"gap": "HSE06", "wavelength": 589, "thickness": 500}}, "method": {"name": "an absorption spectrum with spin–orbit coupling, for the crystal as relaxed in r²SCAN", "program": "dft"}, "notes": ["The remaining notes are on the crystal's structure and ground state.", "The ground state leaves out spin–orbit coupling, which may narrow or close its gap.", "With spin–orbit coupling a gap in r²SCAN is usually too narrow, so it needn't be nearer the real one than the gap without."], "caution": "The crystal's structure or ground state is in some doubt; see the notes after the results.", "structure": {"origin_choice": 2, "cell": {"a": 10.326, "c": 13.855}, "sites": [["K", "16k", 0.0462, 0.6752, 0.1041], ["Zn", "2a", 0.25, 0.25, 0.25], ["Tl", "4e", 0.25, 0.25, 0.041], ["Tl", "16k", 0.0104, 0.1552, 0.3389]], "relaxed_in": "r²SCAN", "starting_structure": "a measured one from the Crystallography Open Database"}, "ground_state": {"method": "r²SCAN", "program": "dft", "energy_above_hull_meV_per_atom": 0, "magnetic_order": "none"}, "notes_on_the_results": {"notes": ["With spin–orbit coupling r²SCAN's bands have no gap, against 0.20 eV without it, and a metal's spectrum with the coupling hasn't been set up here.", "The remaining notes are on the crystal's structure and ground state.", "In r²SCAN, a gap as narrow as this crystal's is often half the real one, or less."]}, "run_times": {"this_calculation": ["r²SCAN single point (38 atoms, 8 k-points): 24 s on 4 vCPUs (AMD EPYC).", "r²SCAN single point (38 atoms, 36 k-points): 18 s on 16 vCPUs (AMD EPYC).", "r²SCAN+SOC single point with band energies (38 atoms, 18 k-points, with a search for the band edges over many further k-points): 1.9 min on 16 vCPUs (AMD EPYC).", "Together these used 37 vCPU-minutes."]}}